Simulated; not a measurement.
{"material": "amorphous Zr₀.₇Sr₀.₃O₁.₂₄N₀.₃₁ on GaN", "family": "amorphous insulators on GaN and silicon carbide", "design": {"channel": "GaN", "host": "Zr", "guest": "Sr", "share": 0.3, "nitrogen": 0.2}, "what": "one periodic stack of amorphous Zr₀.₇Sr₀.₃O₁.₂₄N₀.₃₁ and GaN(0001), with two interfaces", "formula": "Ga120Sr12Zr28H18N134O56", "method": "Quenched from the melt with the learned potential PET-MAD, and partly relaxed in r²SCAN with the channel's inner planes held. The barriers use this stack's line-up, HSE06 edges for the channel, and dielectric-dependent PBE0 edges for the vibrating glass. The channel is two mirrored halves, whose backs are capped with hydrogen and face each other across a gap.", "check_against_measurements": {"summary": "Barriers for holes were compared with 18 photoemission values from three groups, mostly of simple oxides on GaN. A change of insulator within one group's values was 0.63 eV off, against 1.03 eV for predicting no change, but among the metal oxides alone it was hardly better than predicting no change. Barriers for electrons failed the same check (1.6 eV off, no better than no change), and oxynitrides, the interface's own dipole and the other properties are unchecked.", "properties": {"barrier for holes": {"bar": "missed, with an error in a change of 0.63 eV, where 0.5 was allowed and predicting no change gives 1.03", "least_change_taken_as_resolved": "0.65 eV"}}, "failed": {"barrier for electrons": "an error in a change of 1.63 eV, against a bar of 0.50 and 1.60 for predicting no change"}}, "caveats": ["The hybrid's gaps of these glasses can miss those of real films by about 2 eV either way. Silica's is 9.9 eV against a measured 8.9 (Afanas'ev and Stesmans, 2000), and MgO's barriers on GaN are 2.3 eV for holes and 0.1 for electrons, against a measured 1.2 and 2.8 (Supardan and colleagues, 2019)."], "caution": "Some of these results are doubtful; see the notes after them.", "against_photoemission": "This very pair wasn't compared. In the check's ZrO₂ on GaN, the insulator's conduction edge over the channel's valence edge is 0.32 eV below one group's measured value, and the barrier for holes is 0.75 eV above one group's measured value. Nitrogen moves the valence edge, and this design may miss by another amount.", "quench_ps": 13.8, "barriers_ev": {"electrons": 2.034, "holes": -0.745}, "r2scan_gap_at_one_k_point_ev": 1.078, "largest_force_left_ev_angstrom": 0.2, "structure_from_learned_potential": {"lattice_angstrom": [[9.567, 5.524, 0.0], [-9.567, 5.524, 0.0], [0.0, 0.0, 46.648]], "sites_fractional": [["Ga", 0.0019, 0.5049, 0.6027], ["Ga", 0.1755, 0.8363, 0.599], ["Ga", 0.9986, 0.9962, 0.5925], ["Ga", 0.1616, 0.3313, 0.6039], ["Ga", 0.3355, 0.6694, 0.5913], ["Ga", 0.3344, 0.1665, 0.6008], ["Ga", 0.504, 0.5007, 0.602], ["Ga", 0.6675, 0.8306, 0.6042], ["Ga", 0.5043, 0.0054, 0.6013], ["Ga", 0.6741, 0.3366, 0.6021], ["Ga", 0.8366, 0.6721, 0.6055], ["Ga", 0.8383, 0.1667, 0.604], ["N", 0.1673, 0.6665, 0.5857], ["N", 0.3391, 0.004, 0.5866], ["N", 0.1666, 0.1677, 0.5878], ["N", 0.3332, 0.4987, 0.5885], ["N", 0.5045, 0.8373, 0.5876], ["N", 0.502, 0.3335, 0.5881], ["N", 0.6692, 0.6679, 0.5888], ["N", 0.8308, 0.9958, 0.5873], ["N", 0.6726, 0.1689, 0.5882], ["N", 0.8367, 0.5068, 0.5886], ["N", 0.0053, 0.8323, 0.5867], ["N", 0.0003, 0.3366, 0.5886], ["Ga", 0.1639, 0.6657, 0.544], ["Ga", 0.3346, 0.001, 0.5452], ["Ga", 0.1686, 0.1688, 0.545], ["Ga", 0.3334, 0.4969, 0.5452], ["Ga", 0.5037, 0.8368, 0.5449], ["Ga", 0.5014, 0.3336, 0.5461], ["Ga", 0.6679, 0.6673, 0.5468], ["Ga", 0.8305, 0.9998, 0.5451], ["Ga", 0.6682, 0.1681, 0.5463], ["Ga", 0.8335, 0.5011, 0.5467], ["Ga", 0.9995, 0.8304, 0.5447], ["Ga", 0.9995, 0.3337, 0.5467], ["N", 0.0, 0.5, 0.5321], ["N", 0.1667, 0.8333, 0.5321], ["N", 0.0, 0.0, 0.5321], ["N", 0.1667, 0.3333, 0.5321], ["N", 0.3333, 0.6667, 0.5321], ["N", 0.3333, 0.1667, 0.5321], ["N", 0.5, 0.5, 0.5321], ["N", 0.6667, 0.8333, 0.5321], ["N", 0.5, 0.0, 0.5321], ["N", 0.6667, 0.3333, 0.5321], ["N", 0.8333, 0.6667, 0.5321], ["N", 0.8333, 0.1667, 0.5321], ["Ga", 0.0, 0.5, 0.4901], ["Ga", 0.1667, 0.8333, 0.4901], ["Ga", 0.0, 0.0, 0.4901], ["Ga", 0.1667, 0.3333, 0.4901], ["Ga", 0.3333, 0.6667, 0.4901], ["Ga", 0.3333, 0.1667, 0.4901], ["Ga", 0.5, 0.5, 0.4901], ["Ga", 0.6667, 0.8333, 0.4901], ["Ga", 0.5, 0.0, 0.4901], ["Ga", 0.6667, 0.3333, 0.4901], ["Ga", 0.8333, 0.6667, 0.4901], ["Ga", 0.8333, 0.1667, 0.4901], ["N", 0.1667, 0.6667, 0.4764], ["N", 0.3333, 1.0, 0.4764], ["N", 0.1667, 0.1667, 0.4764], ["N", 0.3333, 0.5, 0.4764], ["N", 0.5, 0.8333, 0.4764], ["N", 0.5, 0.3333, 0.4764], ["N", 0.6667, 0.6667, 0.4764], ["N", 0.8333, 1.0, 0.4764], ["N", 0.6667, 0.1667, 0.4764], ["N", 0.8333, 0.5, 0.4764], ["N", 0.0, 0.8333, 0.4764], ["N", 1.0, 0.3333, 0.4764], ["Ga", 0.1667, 0.6667, 0.4345], ["Ga", 0.3333, 1.0, 0.4345], ["Ga", 0.1667, 0.1667, 0.4345], ["Ga", 0.3333, 0.5, 0.4345], ["Ga", 0.5, 0.8333, 0.4345], ["Ga", 0.5, 0.3333, 0.4345], ["Ga", 0.6667, 0.6667, 0.4345], ["Ga", 0.8333, 1.0, 0.4345], ["Ga", 0.6667, 0.1667, 0.4345], ["Ga", 0.8333, 0.5, 0.4345], ["Ga", 0.0, 0.8333, 0.4345], ["Ga", 1.0, 0.3333, 0.4345], ["N", 0.0, 0.5, 0.4207], ["N", 0.1667, 0.8333, 0.4207], ["N", 0.0, 0.0, 0.4207], ["N", 0.1667, 0.3333, 0.4207], ["N", 0.3333, 0.6667, 0.4207], ["N", 0.3333, 0.1667, 0.4207], ["N", 0.5, 0.5, 0.4207], ["N", 0.6667, 0.8333, 0.4207], ["N", 0.5, 0.0, 0.4207], ["N", 0.6667, 0.3333, 0.4207], ["N", 0.8333, 0.6667, 0.4207], ["N", 0.8333, 0.1667, 0.4207], ["Ga", 0.0, 0.5, 0.3788], ["Ga", 0.1667, 0.8333, 0.3788], ["Ga", 0.0, 0.0, 0.3788], ["Ga", 0.1667, 0.3333, 0.3788], ["Ga", 0.3333, 0.6667, 0.3788], ["Ga", 0.3333, 0.1667, 0.3788], ["Ga", 0.5, 0.5, 0.3788], ["Ga", 0.6667, 0.8333, 0.3788], ["Ga", 0.5, 0.0, 0.3788], ["Ga", 0.6667, 0.3333, 0.3788], ["Ga", 0.8333, 0.6667, 0.3788], ["Ga", 0.8333, 0.1667, 0.3788], ["N", 0.1667, 0.6667, 0.3651], ["N", 0.3333, 1.0, 0.3651], ["N", 0.1667, 0.1667, 0.3651], ["N", 0.3333, 0.5, 0.3651], ["N", 0.5, 0.8333, 0.3651], ["N", 0.5, 0.3333, 0.3651], ["N", 0.6667, 0.6667, 0.3651], ["N", 0.8333, 1.0, 0.3651], ["N", 0.6667, 0.1667, 0.3651], ["N", 0.8333, 0.5, 0.3651], ["N", 0.0, 0.8333, 0.3651], ["N", 1.0, 0.3333, 0.3651], ["H", 0.3333, 1.0, 0.3432], ["H", 0.1667, 0.1667, 0.3432], ["H", 0.3333, 0.5, 0.3432], ["H", 0.5, 0.8333, 0.3432], ["H", 0.6667, 0.6667, 0.3432], ["H", 0.6667, 0.1667, 0.3432], ["H", 0.8333, 0.5, 0.3432], ["H", 0.0, 0.8333, 0.3432], ["H", 1.0, 0.3333, 0.3432], ["Ga", 0.0007, 0.5011, 0.9962], ["Ga", 0.1663, 0.8335, 0.007], ["Ga", 0.0047, 0.0031, 0.9988], ["Ga", 0.1608, 0.3307, 0.9999], ["Ga", 0.336, 0.6726, 0.9984], ["Ga", 0.3318, 0.1702, 0.0005], ["Ga", 0.5001, 0.5014, 0.0061], ["Ga", 0.6608, 0.839, 0.9973], ["Ga", 0.4966, 0.9987, 0.9996], ["Ga", 0.6677, 0.3304, 0.9965], ["Ga", 0.8371, 0.6661, 0.9978], ["Ga", 0.8326, 0.1661, 0.0084], ["N", 0.165, 0.6651, 0.0135], ["N", 0.3324, 0.0033, 0.0143], ["N", 0.1659, 0.1688, 0.0145], ["N", 0.3307, 0.4998, 0.0131], ["N", 0.4993, 0.8358, 0.0146], ["N", 0.5032, 0.3348, 0.0136], ["N", 0.6688, 0.6723, 0.0115], ["N", 0.8342, 0.9979, 0.0132], ["N", 0.6637, 0.1649, 0.0139], ["N", 0.8338, 0.4979, 0.0123], ["N", 0.9985, 0.8343, 0.0137], ["N", 0.9984, 0.3361, 0.0144], ["Ga", 0.1662, 0.6644, 0.0559], ["Ga", 0.3346, 0.0015, 0.0566], ["Ga", 0.1664, 0.1669, 0.0558], ["Ga", 0.3319, 0.5002, 0.0559], ["Ga", 0.5001, 0.8336, 0.0556], ["Ga", 0.5011, 0.3325, 0.056], ["Ga", 0.6688, 0.6692, 0.0553], ["Ga", 0.8334, 0.9976, 0.0561], ["Ga", 0.6644, 0.1668, 0.0563], ["Ga", 0.8338, 0.4993, 0.0543], ["Ga", 0.9984, 0.8333, 0.0562], ["Ga", 0.0016, 0.3359, 0.0565], ["N", 0.0, 0.5, 0.0694], ["N", 0.1667, 0.8333, 0.0694], ["N", 0.0, 0.0, 0.0694], ["N", 0.1667, 0.3333, 0.0694], ["N", 0.3333, 0.6667, 0.0694], ["N", 0.3333, 0.1667, 0.0694], ["N", 0.5, 0.5, 0.0694], ["N", 0.6667, 0.8333, 0.0694], ["N", 0.5, 0.0, 0.0694], ["N", 0.6667, 0.3333, 0.0694], ["N", 0.8333, 0.6667, 0.0694], ["N", 0.8333, 0.1667, 0.0694], ["Ga", 0.0, 0.5, 0.1114], ["Ga", 0.1667, 0.8333, 0.1114], ["Ga", 0.0, 0.0, 0.1114], ["Ga", 0.1667, 0.3333, 0.1114], ["Ga", 0.3333, 0.6667, 0.1114], ["Ga", 0.3333, 0.1667, 0.1114], ["Ga", 0.5, 0.5, 0.1114], ["Ga", 0.6667, 0.8333, 0.1114], ["Ga", 0.5, 0.0, 0.1114], ["Ga", 0.6667, 0.3333, 0.1114], ["Ga", 0.8333, 0.6667, 0.1114], ["Ga", 0.8333, 0.1667, 0.1114], ["N", 0.1667, 0.6667, 0.1251], ["N", 0.3333, 1.0, 0.1251], ["N", 0.1667, 0.1667, 0.1251], ["N", 0.3333, 0.5, 0.1251], ["N", 0.5, 0.8333, 0.1251], ["N", 0.5, 0.3333, 0.1251], ["N", 0.6667, 0.6667, 0.1251], ["N", 0.8333, 1.0, 0.1251], ["N", 0.6667, 0.1667, 0.1251], ["N", 0.8333, 0.5, 0.1251], ["N", 0.0, 0.8333, 0.1251], ["N", 1.0, 0.3333, 0.1251], ["Ga", 0.1667, 0.6667, 0.167], ["Ga", 0.3333, 1.0, 0.167], ["Ga", 0.1667, 0.1667, 0.167], ["Ga", 0.3333, 0.5, 0.167], ["Ga", 0.5, 0.8333, 0.167], ["Ga", 0.5, 0.3333, 0.167], ["Ga", 0.6667, 0.6667, 0.167], ["Ga", 0.8333, 1.0, 0.167], ["Ga", 0.6667, 0.1667, 0.167], ["Ga", 0.8333, 0.5, 0.167], ["Ga", 0.0, 0.8333, 0.167], ["Ga", 1.0, 0.3333, 0.167], ["N", 0.0, 0.5, 0.1808], ["N", 0.1667, 0.8333, 0.1808], ["N", 0.0, 0.0, 0.1808], ["N", 0.1667, 0.3333, 0.1808], ["N", 0.3333, 0.6667, 0.1808], ["N", 0.3333, 0.1667, 0.1808], ["N", 0.5, 0.5, 0.1808], ["N", 0.6667, 0.8333, 0.1808], ["N", 0.5, 0.0, 0.1808], ["N", 0.6667, 0.3333, 0.1808], ["N", 0.8333, 0.6667, 0.1808], ["N", 0.8333, 0.1667, 0.1808], ["Ga", 0.0, 0.5, 0.2227], ["Ga", 0.1667, 0.8333, 0.2227], ["Ga", 0.0, 0.0, 0.2227], ["Ga", 0.1667, 0.3333, 0.2227], ["Ga", 0.3333, 0.6667, 0.2227], ["Ga", 0.3333, 0.1667, 0.2227], ["Ga", 0.5, 0.5, 0.2227], ["Ga", 0.6667, 0.8333, 0.2227], ["Ga", 0.5, 0.0, 0.2227], ["Ga", 0.6667, 0.3333, 0.2227], ["Ga", 0.8333, 0.6667, 0.2227], ["Ga", 0.8333, 0.1667, 0.2227], ["N", 0.1667, 0.6667, 0.2364], ["N", 0.3333, 1.0, 0.2364], ["N", 0.1667, 0.1667, 0.2364], ["N", 0.3333, 0.5, 0.2364], ["N", 0.5, 0.8333, 0.2364], ["N", 0.5, 0.3333, 0.2364], ["N", 0.6667, 0.6667, 0.2364], ["N", 0.8333, 1.0, 0.2364], ["N", 0.6667, 0.1667, 0.2364], ["N", 0.8333, 0.5, 0.2364], ["N", 0.0, 0.8333, 0.2364], ["N", 1.0, 0.3333, 0.2364], ["H", 0.3333, 1.0, 0.2583], ["H", 0.1667, 0.1667, 0.2583], ["H", 0.3333, 0.5, 0.2583], ["H", 0.5, 0.8333, 0.2583], ["H", 0.6667, 0.6667, 0.2583], ["H", 0.6667, 0.1667, 0.2583], ["H", 0.8333, 0.5, 0.2583], ["H", 0.0, 0.8333, 0.2583], ["H", 1.0, 0.3333, 0.2583], ["O", 0.1759, 0.792, 0.7451], ["N", 0.9404, 0.5558, 0.7806], ["Sr", 0.4757, 0.1855, 0.8025], ["Zr", 0.3437, 0.9983, 0.6682], ["O", 0.5078, 0.0079, 0.6414], ["Sr", 0.2304, 0.7302, 0.7966], ["O", 0.1267, 0.3153, 0.9612], ["Zr", 0.7859, 0.8053, 0.7586], ["O", 0.8749, 0.449, 0.8398], ["O", 0.9533, 0.2911, 0.7533], ["O", 0.7203, 0.3381, 0.7384], ["Zr", 0.5314, 0.8174, 0.7339], ["O", 0.88, 0.8898, 0.8628], ["O", 0.1656, 0.499, 0.7], ["O", 0.2462, 0.1408, 0.8287], ["O", 0.0218, 0.0118, 0.96], ["O", 0.0264, 0.5486, 0.6412], ["N", 0.6163, 0.0162, 0.7506], ["O", 0.0439, 0.1445, 0.7158], ["Zr", 0.8328, 0.3448, 0.7726], ["O", 0.5582, 0.6827, 0.8812], ["N", 0.6581, 0.3082, 0.9567], ["O", 0.0227, 0.488, 0.9577], ["O", 0.3932, 0.9178, 0.7058], ["O", 0.3188, 0.6646, 0.7501], ["Sr", 0.2066, 0.0248, 0.7322], ["O", 0.8414, 0.4618, 0.9015], ["Sr", 0.1996, 0.3877, 0.7422], ["Zr", 0.228, 0.3098, 0.8348], ["Zr", 0.9617, 0.6714, 0.7443], ["O", 0.5451, 0.1781, 0.8533], ["O", 0.337, 0.6757, 0.9049], ["N", 0.4593, 0.0041, 0.9059], ["Sr", 0.8658, 0.2661, 0.9295], ["O", 0.493, 0.491, 0.6413], ["O", 0.4964, 0.6646, 0.8261], ["O", 0.7129, 0.1978, 0.8002], ["Zr", 0.4852, 0.8558, 0.9334], ["Zr", 0.8715, 0.0652, 0.8724], ["O", 0.4502, 0.4976, 0.7477], ["O", 0.8456, 0.0097, 0.7749], ["Zr", 0.576, 0.0224, 0.8705], ["Zr", 0.8464, 0.0903, 0.7318], ["O", 0.5931, 0.4429, 0.7869], ["Sr", 0.9318, 0.3629, 0.6763], ["Sr", 0.8165, 0.8471, 0.9292], ["O", 0.1416, 0.9237, 0.6833], ["N", 0.7008, 0.5514, 0.852], ["Zr", 0.1628, 0.1758, 0.9346], ["Zr", 0.3673, 0.6549, 0.8623], ["Zr", 0.2385, 0.6946, 0.715], ["Zr", 0.4836, 0.4797, 0.9003], ["Zr", 0.673, 0.0099, 0.6632], ["Zr", 0.6961, 0.374, 0.8691], ["Zr", 0.6412, 0.9883, 0.7957], ["Zr", 0.5136, 0.3303, 0.6613], ["Sr", 0.0, 0.9722, 0.8122], ["O", 0.7792, 0.7366, 0.8051], ["Zr", 0.4947, 0.5519, 0.7897], ["N", 0.4547, 0.1727, 0.6905], ["Sr", 0.2597, 0.9808, 0.8673], ["O", 0.1608, 0.3256, 0.6425], ["O", 0.9931, 0.8631, 0.7606], ["N", 0.5588, 0.3439, 0.9042], ["O", 0.1826, 0.5373, 0.8408], ["O", 0.3322, 0.1574, 0.6405], ["O", 0.4749, 0.0013, 0.9609], ["N", 0.8434, 0.1375, 0.6429], ["N", 0.7378, 0.1386, 0.6995], ["O", 0.7961, 0.2165, 0.8757], ["O", 0.4476, 0.1992, 0.749], ["Sr", 0.3223, 0.551, 0.6595], ["O", 0.6551, 0.8769, 0.9591], ["O", 0.2096, 0.834, 0.6375], ["O", 0.3112, 0.4007, 0.9244], ["O", 0.0119, 0.6294, 0.7026], ["O", 0.4404, 0.7211, 0.6961], ["O", 0.0536, 0.7794, 0.8273], ["O", 0.3492, 0.4372, 0.8646], ["O", 0.986, 0.1153, 0.9091], ["O", 0.8591, 0.6672, 0.9594], ["O", 0.6852, 0.963, 0.9001], ["Zr", 0.5662, 0.1314, 0.7227], ["O", 0.2921, 0.4041, 0.7964], ["Zr", 0.5831, 0.4275, 0.7387], ["Zr", 0.0017, 0.3919, 0.8609], ["N", 0.344, 0.6873, 0.9593], ["O", 0.5579, 0.4529, 0.696], ["O", 0.6997, 0.9631, 0.8392], ["O", 0.0743, 0.4265, 0.9004], ["O", 0.4507, 0.9474, 0.8001], ["Zr", 0.4598, 0.1588, 0.9313], ["Sr", 0.0648, 0.1041, 0.6654], ["Sr", 0.6833, 0.6909, 0.6809], ["O", 0.6343, 0.5976, 0.9283], ["O", 0.5848, 0.7623, 0.7728], ["O", 0.6783, 0.3456, 0.6416], ["N", 0.8731, 0.7255, 0.6442], ["N", 0.7602, 0.6289, 0.7373], ["Zr", 0.8739, 0.6151, 0.8191], ["O", 0.3269, 0.1786, 0.9616], ["Zr", 0.0305, 0.7208, 0.6621], ["O", 0.3971, 0.8457, 0.8551], ["Zr", 0.688, 0.7306, 0.8476], ["Zr", 0.2072, 0.5159, 0.9357], ["Zr", 0.7408, 0.4911, 0.934], ["N", 0.7347, 0.8739, 0.7203], ["N", 0.0216, 0.2234, 0.8451], ["O", 0.267, 0.114, 0.9087], ["O", 0.6424, 0.8271, 0.6432]]}, "structure_after_r2scan": {"lattice_angstrom": [[9.567, 5.524, 0.0], [-9.567, 5.524, 0.0], [0.0, 0.0, 46.648]], "sites_fractional": [["Ga", 0.0018, 0.5064, 0.6037], ["Ga", 0.1758, 0.8374, 0.5992], ["Ga", 0.9995, 0.9967, 0.5935], ["Ga", 0.1628, 0.3325, 0.6044], ["Ga", 0.3359, 0.6695, 0.5936], ["Ga", 0.335, 0.1687, 0.6008], ["Ga", 0.5053, 0.5041, 0.6019], ["Ga", 0.6697, 0.8332, 0.605], ["Ga", 0.5031, 0.0054, 0.6011], ["Ga", 0.6756, 0.3393, 0.6021], ["Ga", 0.8364, 0.6727, 0.6055], ["Ga", 0.8383, 0.1702, 0.6045], ["N", 0.1686, 0.6675, 0.5863], ["N", 0.3388, 0.0054, 0.5865], ["N", 0.1672, 0.1683, 0.5877], ["N", 0.3335, 0.4994, 0.5884], ["N", 0.505, 0.8372, 0.588], ["N", 0.5033, 0.3356, 0.588], ["N", 0.6707, 0.6714, 0.5885], ["N", 0.8326, 0.9988, 0.5878], ["N", 0.6715, 0.1702, 0.5881], ["N", 0.8378, 0.5082, 0.5883], ["N", 0.0061, 0.8333, 0.5867], ["N", 0.0018, 0.339, 0.5888], ["Ga", 0.1645, 0.6655, 0.5448], ["Ga", 0.3346, 0.0012, 0.5454], ["Ga", 0.1684, 0.1687, 0.5454], ["Ga", 0.3332, 0.4976, 0.5457], ["Ga", 0.5031, 0.836, 0.5455], ["Ga", 0.5016, 0.3339, 0.5463], ["Ga", 0.6682, 0.6679, 0.547], ["Ga", 0.8308, 0.0001, 0.5458], ["Ga", 0.6681, 0.1682, 0.5466], ["Ga", 0.8339, 0.5014, 0.5469], ["Ga", 0.9996, 0.8307, 0.5451], ["Ga", 0.9998, 0.3343, 0.5472], ["N", 0.0, 0.5, 0.5321], ["N", 0.1667, 0.8333, 0.5321], ["N", 0.0, 0.0, 0.5321], ["N", 0.1667, 0.3333, 0.5321], ["N", 0.3333, 0.6667, 0.5321], ["N", 0.3333, 0.1667, 0.5321], ["N", 0.5, 0.5, 0.5321], ["N", 0.6667, 0.8333, 0.5321], ["N", 0.5, 0.0, 0.5321], ["N", 0.6667, 0.3333, 0.5321], ["N", 0.8333, 0.6667, 0.5321], ["N", 0.8333, 0.1667, 0.5321], ["Ga", 0.0, 0.5, 0.4901], ["Ga", 0.1667, 0.8333, 0.4901], ["Ga", 0.0, 0.0, 0.4901], ["Ga", 0.1667, 0.3333, 0.4901], ["Ga", 0.3333, 0.6667, 0.4901], ["Ga", 0.3333, 0.1667, 0.4901], ["Ga", 0.5, 0.5, 0.4901], ["Ga", 0.6667, 0.8333, 0.4901], ["Ga", 0.5, 0.0, 0.4901], ["Ga", 0.6667, 0.3333, 0.4901], ["Ga", 0.8333, 0.6667, 0.4901], ["Ga", 0.8333, 0.1667, 0.4901], ["N", 0.1667, 0.6667, 0.4764], ["N", 0.3333, 1.0, 0.4764], ["N", 0.1667, 0.1667, 0.4764], ["N", 0.3333, 0.5, 0.4764], ["N", 0.5, 0.8333, 0.4764], ["N", 0.5, 0.3333, 0.4764], ["N", 0.6667, 0.6667, 0.4764], ["N", 0.8333, 1.0, 0.4764], ["N", 0.6667, 0.1667, 0.4764], ["N", 0.8333, 0.5, 0.4764], ["N", 0.0, 0.8333, 0.4764], ["N", 1.0, 0.3333, 0.4764], ["Ga", 0.1667, 0.6667, 0.4345], ["Ga", 0.3333, 1.0, 0.4345], ["Ga", 0.1667, 0.1667, 0.4345], ["Ga", 0.3333, 0.5, 0.4345], ["Ga", 0.5, 0.8333, 0.4345], ["Ga", 0.5, 0.3333, 0.4345], ["Ga", 0.6667, 0.6667, 0.4345], ["Ga", 0.8333, 1.0, 0.4345], ["Ga", 0.6667, 0.1667, 0.4345], ["Ga", 0.8333, 0.5, 0.4345], ["Ga", 0.0, 0.8333, 0.4345], ["Ga", 1.0, 0.3333, 0.4345], ["N", 0.0, 0.5, 0.4207], ["N", 0.1667, 0.8333, 0.4207], ["N", 0.0, 0.0, 0.4207], ["N", 0.1667, 0.3333, 0.4207], ["N", 0.3333, 0.6667, 0.4207], ["N", 0.3333, 0.1667, 0.4207], ["N", 0.5, 0.5, 0.4207], ["N", 0.6667, 0.8333, 0.4207], ["N", 0.5, 0.0, 0.4207], ["N", 0.6667, 0.3333, 0.4207], ["N", 0.8333, 0.6667, 0.4207], ["N", 0.8333, 0.1667, 0.4207], ["Ga", 0.0, 0.5, 0.3788], ["Ga", 0.1667, 0.8333, 0.3788], ["Ga", 0.0, 0.0, 0.3788], ["Ga", 0.1667, 0.3333, 0.3788], ["Ga", 0.3333, 0.6667, 0.3788], ["Ga", 0.3333, 0.1667, 0.3788], ["Ga", 0.5, 0.5, 0.3788], ["Ga", 0.6667, 0.8333, 0.3788], ["Ga", 0.5, 0.0, 0.3788], ["Ga", 0.6667, 0.3333, 0.3788], ["Ga", 0.8333, 0.6667, 0.3788], ["Ga", 0.8333, 0.1667, 0.3788], ["N", 0.1667, 0.6667, 0.3651], ["N", 0.3333, 1.0, 0.3651], ["N", 0.1667, 0.1667, 0.3651], ["N", 0.3333, 0.5, 0.3651], ["N", 0.5, 0.8333, 0.3651], ["N", 0.5, 0.3333, 0.3651], ["N", 0.6667, 0.6667, 0.3651], ["N", 0.8333, 1.0, 0.3651], ["N", 0.6667, 0.1667, 0.3651], ["N", 0.8333, 0.5, 0.3651], ["N", 0.0, 0.8333, 0.3651], ["N", 1.0, 0.3333, 0.3651], ["H", 0.3333, 1.0, 0.3432], ["H", 0.1667, 0.1667, 0.3432], ["H", 0.3333, 0.5, 0.3432], ["H", 0.5, 0.8333, 0.3432], ["H", 0.6667, 0.6667, 0.3432], ["H", 0.6667, 0.1667, 0.3432], ["H", 0.8333, 0.5, 0.3432], ["H", 0.0, 0.8333, 0.3432], ["H", 1.0, 0.3333, 0.3432], ["Ga", 0.9976, 0.4978, 0.9964], ["Ga", 0.1649, 0.8317, 0.0061], ["Ga", 0.0012, 0.999, 0.9986], ["Ga", 0.1567, 0.3258, 0.9996], ["Ga", 0.3331, 0.6689, 0.9981], ["Ga", 0.3287, 0.1668, 0.0001], ["Ga", 0.4974, 0.4992, 0.0048], ["Ga", 0.6579, 0.8362, 0.9972], ["Ga", 0.4948, 0.9954, 0.999], ["Ga", 0.6643, 0.3266, 0.9965], ["Ga", 0.834, 0.6616, 0.9975], ["Ga", 0.8314, 0.1641, 0.008], ["N", 0.1625, 0.6632, 0.0136], ["N", 0.331, 0.0009, 0.0143], ["N", 0.1628, 0.1647, 0.0145], ["N", 0.3276, 0.4953, 0.0131], ["N", 0.4964, 0.8329, 0.0146], ["N", 0.4997, 0.3325, 0.0134], ["N", 0.6664, 0.6695, 0.0116], ["N", 0.832, 0.9957, 0.0134], ["N", 0.6618, 0.1613, 0.014], ["N", 0.8308, 0.4946, 0.0126], ["N", 0.9963, 0.8303, 0.0136], ["N", 0.9966, 0.334, 0.0149], ["Ga", 0.1659, 0.6644, 0.0555], ["Ga", 0.3343, 0.0011, 0.0561], ["Ga", 0.1661, 0.1666, 0.0555], ["Ga", 0.3315, 0.4995, 0.0554], ["Ga", 0.4997, 0.8334, 0.0553], ["Ga", 0.5006, 0.3325, 0.0555], ["Ga", 0.6682, 0.6686, 0.0549], ["Ga", 0.8331, 0.9974, 0.0557], ["Ga", 0.6641, 0.1663, 0.056], ["Ga", 0.8334, 0.4989, 0.0541], ["Ga", 0.9982, 0.8328, 0.0557], ["Ga", 0.0013, 0.3357, 0.0563], ["N", 0.0, 0.5, 0.0694], ["N", 0.1667, 0.8333, 0.0694], ["N", 0.0, 0.0, 0.0694], ["N", 0.1667, 0.3333, 0.0694], ["N", 0.3333, 0.6667, 0.0694], ["N", 0.3333, 0.1667, 0.0694], ["N", 0.5, 0.5, 0.0694], ["N", 0.6667, 0.8333, 0.0694], ["N", 0.5, 0.0, 0.0694], ["N", 0.6667, 0.3333, 0.0694], ["N", 0.8333, 0.6667, 0.0694], ["N", 0.8333, 0.1667, 0.0694], ["Ga", 0.0, 0.5, 0.1114], ["Ga", 0.1667, 0.8333, 0.1114], ["Ga", 0.0, 0.0, 0.1114], ["Ga", 0.1667, 0.3333, 0.1114], ["Ga", 0.3333, 0.6667, 0.1114], ["Ga", 0.3333, 0.1667, 0.1114], ["Ga", 0.5, 0.5, 0.1114], ["Ga", 0.6667, 0.8333, 0.1114], ["Ga", 0.5, 0.0, 0.1114], ["Ga", 0.6667, 0.3333, 0.1114], ["Ga", 0.8333, 0.6667, 0.1114], ["Ga", 0.8333, 0.1667, 0.1114], ["N", 0.1667, 0.6667, 0.1251], ["N", 0.3333, 1.0, 0.1251], ["N", 0.1667, 0.1667, 0.1251], ["N", 0.3333, 0.5, 0.1251], ["N", 0.5, 0.8333, 0.1251], ["N", 0.5, 0.3333, 0.1251], ["N", 0.6667, 0.6667, 0.1251], ["N", 0.8333, 1.0, 0.1251], ["N", 0.6667, 0.1667, 0.1251], ["N", 0.8333, 0.5, 0.1251], ["N", 0.0, 0.8333, 0.1251], ["N", 1.0, 0.3333, 0.1251], ["Ga", 0.1667, 0.6667, 0.167], ["Ga", 0.3333, 1.0, 0.167], ["Ga", 0.1667, 0.1667, 0.167], ["Ga", 0.3333, 0.5, 0.167], ["Ga", 0.5, 0.8333, 0.167], ["Ga", 0.5, 0.3333, 0.167], ["Ga", 0.6667, 0.6667, 0.167], ["Ga", 0.8333, 1.0, 0.167], ["Ga", 0.6667, 0.1667, 0.167], ["Ga", 0.8333, 0.5, 0.167], ["Ga", 0.0, 0.8333, 0.167], ["Ga", 1.0, 0.3333, 0.167], ["N", 0.0, 0.5, 0.1808], ["N", 0.1667, 0.8333, 0.1808], ["N", 0.0, 0.0, 0.1808], ["N", 0.1667, 0.3333, 0.1808], ["N", 0.3333, 0.6667, 0.1808], ["N", 0.3333, 0.1667, 0.1808], ["N", 0.5, 0.5, 0.1808], ["N", 0.6667, 0.8333, 0.1808], ["N", 0.5, 0.0, 0.1808], ["N", 0.6667, 0.3333, 0.1808], ["N", 0.8333, 0.6667, 0.1808], ["N", 0.8333, 0.1667, 0.1808], ["Ga", 0.0, 0.5, 0.2227], ["Ga", 0.1667, 0.8333, 0.2227], ["Ga", 0.0, 0.0, 0.2227], ["Ga", 0.1667, 0.3333, 0.2227], ["Ga", 0.3333, 0.6667, 0.2227], ["Ga", 0.3333, 0.1667, 0.2227], ["Ga", 0.5, 0.5, 0.2227], ["Ga", 0.6667, 0.8333, 0.2227], ["Ga", 0.5, 0.0, 0.2227], ["Ga", 0.6667, 0.3333, 0.2227], ["Ga", 0.8333, 0.6667, 0.2227], ["Ga", 0.8333, 0.1667, 0.2227], ["N", 0.1667, 0.6667, 0.2364], ["N", 0.3333, 1.0, 0.2364], ["N", 0.1667, 0.1667, 0.2364], ["N", 0.3333, 0.5, 0.2364], ["N", 0.5, 0.8333, 0.2364], ["N", 0.5, 0.3333, 0.2364], ["N", 0.6667, 0.6667, 0.2364], ["N", 0.8333, 1.0, 0.2364], ["N", 0.6667, 0.1667, 0.2364], ["N", 0.8333, 0.5, 0.2364], ["N", 0.0, 0.8333, 0.2364], ["N", 1.0, 0.3333, 0.2364], ["H", 0.3333, 1.0, 0.2583], ["H", 0.1667, 0.1667, 0.2583], ["H", 0.3333, 0.5, 0.2583], ["H", 0.5, 0.8333, 0.2583], ["H", 0.6667, 0.6667, 0.2583], ["H", 0.6667, 0.1667, 0.2583], ["H", 0.8333, 0.5, 0.2583], ["H", 0.0, 0.8333, 0.2583], ["H", 1.0, 0.3333, 0.2583], ["O", 0.1581, 0.7749, 0.7471], ["N", 0.9244, 0.5403, 0.7819], ["Sr", 0.4508, 0.1643, 0.8026], ["Zr", 0.3376, 0.0003, 0.6679], ["O", 0.4978, 0.0017, 0.6407], ["Sr", 0.2171, 0.7144, 0.7973], ["O", 0.108, 0.2972, 0.9618], ["Zr", 0.7674, 0.7822, 0.7612], ["O", 0.8602, 0.4286, 0.8405], ["O", 0.9264, 0.2687, 0.7552], ["O", 0.6994, 0.3211, 0.739], ["Zr", 0.518, 0.7932, 0.7357], ["O", 0.857, 0.8669, 0.8646], ["O", 0.1417, 0.4858, 0.7029], ["O", 0.227, 0.1232, 0.8293], ["O", 0.0108, 0.9958, 0.9602], ["O", 0.0188, 0.5512, 0.6417], ["N", 0.5947, 0.9903, 0.7508], ["O", 0.0293, 0.1299, 0.7181], ["Zr", 0.81, 0.3285, 0.7737], ["O", 0.5401, 0.6584, 0.8819], ["N", 0.6503, 0.2965, 0.9573], ["O", 0.0163, 0.4804, 0.9583], ["O", 0.3561, 0.9137, 0.7055], ["O", 0.3037, 0.6503, 0.7515], ["Sr", 0.181, 0.0033, 0.7323], ["O", 0.8275, 0.4418, 0.9019], ["Sr", 0.1704, 0.3697, 0.7449], ["Zr", 0.2073, 0.291, 0.8356], ["Zr", 0.9443, 0.6542, 0.7452], ["O", 0.5251, 0.1569, 0.8534], ["O", 0.3232, 0.6596, 0.9055], ["N", 0.4386, 0.9835, 0.9059], ["Sr", 0.8521, 0.2493, 0.9301], ["O", 0.5039, 0.5008, 0.6406], ["O", 0.4759, 0.6363, 0.8272], ["O", 0.6907, 0.1795, 0.8009], ["Zr", 0.4766, 0.8443, 0.9323], ["Zr", 0.8485, 0.0424, 0.8731], ["O", 0.4263, 0.4827, 0.7469], ["O", 0.8254, 0.9875, 0.7771], ["Zr", 0.5526, 0.0002, 0.8697], ["Zr", 0.8292, 0.0691, 0.7333], ["O", 0.561, 0.4186, 0.7859], ["Sr", 0.9055, 0.3667, 0.6789], ["Sr", 0.8023, 0.8295, 0.9293], ["O", 0.1321, 0.9364, 0.6811], ["N", 0.6865, 0.5297, 0.8529], ["Zr", 0.1459, 0.16, 0.934], ["Zr", 0.3496, 0.6314, 0.863], ["Zr", 0.2251, 0.6861, 0.7162], ["Zr", 0.4676, 0.4604, 0.9013], ["Zr", 0.6673, 0.0167, 0.6627], ["Zr", 0.6794, 0.3517, 0.8696], ["Zr", 0.6241, 0.9724, 0.7964], ["Zr", 0.5144, 0.3302, 0.6603], ["Sr", 0.9831, 0.9557, 0.8135], ["O", 0.7694, 0.7176, 0.8072], ["Zr", 0.464, 0.5273, 0.7895], ["N", 0.4861, 0.1757, 0.687], ["Sr", 0.2361, 0.9553, 0.8672], ["O", 0.1634, 0.3179, 0.6426], ["O", 0.9741, 0.8428, 0.7619], ["N", 0.5456, 0.3258, 0.9049], ["O", 0.1651, 0.5092, 0.8418], ["O", 0.3363, 0.1645, 0.6404], ["O", 0.4664, 0.9902, 0.9607], ["N", 0.8399, 0.1532, 0.6436], ["N", 0.7279, 0.1208, 0.7011], ["O", 0.7767, 0.1948, 0.8768], ["O", 0.4253, 0.1805, 0.7472], ["Sr", 0.3241, 0.5072, 0.6705], ["O", 0.6512, 0.8723, 0.9594], ["O", 0.2076, 0.8373, 0.6376], ["O", 0.2953, 0.3828, 0.9255], ["O", 0.0009, 0.6327, 0.7021], ["O", 0.4185, 0.7198, 0.6973], ["O", 0.0443, 0.765, 0.8297], ["O", 0.3293, 0.4111, 0.8663], ["O", 0.9639, 0.0952, 0.9103], ["O", 0.8492, 0.6541, 0.9592], ["O", 0.6572, 0.9369, 0.901], ["Zr", 0.5484, 0.1141, 0.7239], ["O", 0.2629, 0.3812, 0.7964], ["Zr", 0.5592, 0.411, 0.7381], ["Zr", 0.983, 0.3698, 0.862], ["N", 0.3387, 0.6735, 0.9593], ["O", 0.5158, 0.4413, 0.6953], ["O", 0.6781, 0.944, 0.8402], ["O", 0.0598, 0.4066, 0.9014], ["O", 0.4342, 0.9319, 0.8019], ["Zr", 0.4427, 0.1407, 0.9309], ["Sr", 0.04, 0.0989, 0.667], ["Sr", 0.6833, 0.6876, 0.6811], ["O", 0.6145, 0.5764, 0.9307], ["O", 0.5674, 0.7412, 0.7753], ["O", 0.6864, 0.3572, 0.6413], ["N", 0.8697, 0.7282, 0.6438], ["N", 0.7402, 0.6072, 0.738], ["Zr", 0.866, 0.6, 0.821], ["O", 0.3148, 0.1665, 0.9616], ["Zr", 0.0279, 0.7265, 0.6619], ["O", 0.3751, 0.8204, 0.8555], ["Zr", 0.6696, 0.7045, 0.8482], ["Zr", 0.1957, 0.5023, 0.9358], ["Zr", 0.7279, 0.4755, 0.934], ["N", 0.7214, 0.8523, 0.7228], ["N", 0.0006, 0.1988, 0.8467], ["O", 0.2497, 0.095, 0.9091], ["O", 0.6542, 0.8387, 0.6442]]}, "definitions": "The barrier for holes is the channel's valence edge less the insulator's, and that for electrons is the insulator's conduction edge less the channel's. By our own rule, the glass's valence edge passes over one filled level for every 20 anions, which in oxides usually puts it 0.2 to 0.7 eV under the highest, and with nitrogen can put it further. Its conduction edge passes over up to as many empty levels that are spread over fewer than ten atoms.", "notes_on_the_results": {"known_limit": "Against 12 measured cases on GaN and SiC, ten of this method's conduction edges were within about 0.8 eV, as often high as low. MgO's was about 3 eV too low, and that of an oxide of Al and Ti 1.5 eV too high. So a change in the barrier for electrons between insulators was no better than predicting none. "}, "run_times": ["r²SCAN and HSE06 on the channel's crystal (4 atoms): 11 s on 16 vCPUs (Intel Xeon).", "melt, quench and vibrations of the glass with PET-MAD, 6 runs (102 atoms): 1,899 to 3,246 s each on 4 vCPUs (AMD EPYC).", "r²SCAN relaxation of the glass in the DFT code, 6 runs (102 atoms): 180 to 456 s each on 16 vCPUs (AMD EPYC, Intel Xeon).", "levels of the glass in the DFT code, once with HSE06 and twice with dielectric-dependent PBE0, 6 runs (102 atoms): 220 to 467 s each on 16 vCPUs (AMD EPYC, Intel Xeon).", "melt and quench of the insulator on the channel with PET-MAD, 10 runs (278 atoms): 698 to 2,138 s each on 16 vCPUs (AMD EPYC, Intel Xeon).", "r²SCAN relaxation of the stack in the DFT code, 10 runs (368 atoms): 412 to 1,129 s each on 16 vCPUs (AMD EPYC, Intel Xeon)."]}